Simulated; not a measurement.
{"material": "amorphous La₂Si₂O₇", "defect": "Ce in place of La", "method": "These results are calculated by density functional theory, in the hybrid HSE06 unless a key names another functional. The film is modelled by 6 periodic cells, with no surface, which were chosen from 8 for a low energy, a wide gap and few dangling bonds. First the learned potential PET-MAD-S 1.6 quenched them from the melt at about 70 K/ps, with springs to keep hot anions from pairing. r²SCAN then aged each by keeping whichever of over 100 local disturbances lowered it, and r²SCAN+rVV10 relaxed it to zero stress. Plain r²SCAN then relaxed its atoms once more. Each site is a random La atom of a cell. The film only relaxes about the defect, and isn't melted or annealed with it, so an impurity that was there during growth may be bonded otherwise. Our plane-wave PAW DFT code relaxed each charge at fixed volume and spin, first in r²SCAN (500 eV) from distorted starts and from the neighbouring charges' structures, and then in HSE06 (450 eV) from the best of those, at Γ. Spin–orbit coupling and zero-point motion are left out. Charged cells have Kumagai and Oba's correction, and vertical levels that of Gake et al., both in our own code, with the film's dielectric constants from perturbation theory in r²SCAN, at Γ in one to three of its cells.", "known_error": "In our tests, mostly on vacancies, H and main-group guests in oxides and nitrides, a site's thermodynamic level in HSE06 moved by 0.05 eV in VASP at the same structures (root mean square), by 0.2 in a cell four times as large, and by 0.2 with 60% more starts, which moved a mean of six sites by 0.1. Most hardly moved, and a few by 1 eV or more. Those starts moved HSE06's vertical levels by 0.4 eV, and formation energies in both HSE06 and r²SCAN by 0.2, apart from two sites in Si₃N₄. Where we compared them, HSE06's gaps of such cells lay from about 1.5 eV under measured ones (SiO₂ and AlN) to about 1 over (Nb₂O₅), so whether a level near an edge is in a real film's gap isn't settled.", "check_against_measurements": "In HSE06, eleven vertical levels in amorphous oxides were 0.9 eV from measured absorption, photoemission and detrapping energies (root mean square), which misses our bar of 0.6, though an absorption also has the attraction that these leave out. The error in a change was 1.2 eV, against 2.1 for predicting none. HSE06's thermodynamic levels in two silicate glasses failed against redox potentials in melts: under 80% of pairs were in order, and changes were worse than predicting none. A melt compensates each charge and these cells don't, and the errors follow the defect's charge, by about 1 eV for each unit.", "definitions": "A level is the Fermi level at which two relaxed charges are equal in energy, whatever barrier lies between them. A vertical level keeps the atoms of its first charge, and has no attraction between electron and hole. Each method's edges are its own highest filled and lowest empty levels of the same cell with nothing added. They can be tail states, and they and the film's own traps can lie on the miscoordinated atoms that a fast quench leaves. U is the level at which a charge gains an electron less that at which it loses one. It is given only at sites where every carrier is on or beside the defect, and the spin on the Ce changes in both steps with no bond between anions made or broken, so its mean needn't be the difference of the mean levels. A carrier counts as spread if under about half of it lies in a sphere of 15 atoms' volume. So small a cell can't hold a shallow, hydrogen-like state. A state with no unpaired electron is spin-restricted. Each method has its own state of each charge, which is the lowest that it found, except that one with a spread carrier has to be 0.7 eV lower to count, and one with a carrier trapped elsewhere 0.5 eV. Charges that weren't tried can be lower, as the film itself can trap further carriers. A bond is any contact within 0.45 Å of the covalent radii's sum that no third atom bridges at over 80°. Formation energies have the Fermi level at the method's own valence edge, and exchange atoms with fcc Ce and double hcp La. They leave out what the glass itself gained, where undoing the defect shows a gain. If the Ce held all the change, its formal valence would be the charge plus 3. An atom's spin or share is that in its Voronoi cell.", "charges_tried": ["+1", "0", "−1"], "site": "4 of 6", "place_angstrom": [7.86, 1.91, 0.59], "bonds_of_the_La_that_was_there_in_r2scan": "O at 2.22, O at 2.40, O at 2.53, O at 2.57, O at 2.64, O at 2.65, O at 2.66 Å", "the_host_cells_atoms_by_number_of_bonds_in_r2scan": {"La": {"7": 9, "8": 11}, "O": {"2": 6, "3": 37, "4": 27}, "Si": {"4": 20}}, "structure_before_relaxing_made_from_the_r2scan_host": {"lattice_angstrom": [[11.594, 0.433, 0.045], [0.423, 11.785, 0.27], [0.039, 0.266, 11.547]], "positions_angstrom": {"La1": [11.69, 1.93, 10.13], "La2": [5.4, 6.69, 3.81], "La3": [5.54, 3.78, 9.03], "La4": [1.68, 7.11, 2.46], "La5": [2.42, 5.55, 10.55], "La6": [10.77, 10.12, 4.49], "La7": [8.14, 5.8, 6.64], "La8": [6.94, 9.87, 1.71], "La9": [2.31, 8.51, 5.87], "La10": [8.22, 9.17, 9.61], "La11": [11.23, 7.42, 8.13], "La12": [4.3, 11.31, -0.35], "La13": [8.88, 5.69, 10.52], "La14": [5.72, 9.76, 6.34], "La15": [11.24, 1.86, 6.17], "La16": [9.52, 6.13, 2.95], "La17": [7.69, 0.69, 6.08], "La18": [2.5, 3.75, 3.77], "La19": [3.79, 1.37, 6.9], "O20": [11.83, 5.57, 4.06], "O21": [1.17, 5.06, 8.59], "O22": [5.04, 6.18, 0.65], "O23": [7.42, 1.89, 9.53], "O24": [5.51, 12.78, 9.32], "O25": [6.96, 2.61, 4.5], "O26": [6.04, 2.8, 6.89], "O27": [5.96, 5.86, 8.06], "O28": [0.39, 9.15, 11.38], "O29": [3.55, 8.46, 3.29], "O30": [6.94, 7.68, 5.48], "O31": [5.33, 1.5, 0.43], "O32": [8.02, 8.3, 3.1], "O33": [1.81, 0.94, 11.66], "O34": [9.4, 1.95, 4.73], "O35": [0.67, 3.67, 10.91], "O36": [2.05, 1.39, 5.09], "O37": [5.17, 3.83, 1.8], "O38": [0.91, 8.43, 4.11], "O39": [6.08, 4.99, 5.26], "O40": [8.93, 7.01, 8.53], "O41": [1.37, 4.0, 6.07], "O42": [10.89, 7.77, 1.8], "O43": [10.59, 5.49, 6.58], "O44": [0.71, 11.15, 8.43], "O45": [10.34, 11.55, 6.72], "O46": [8.82, 4.54, 4.57], "O47": [3.11, 2.29, 1.72], "O48": [8.54, 3.02, 2.39], "O49": [0.53, 2.5, 1.81], "O50": [6.31, 8.57, 8.31], "O51": [4.29, 7.69, 7.0], "O52": [1.46, 4.9, 1.29], "O53": [5.73, 9.53, 3.85], "O54": [9.49, 2.04, 7.83], "O55": [4.49, 10.74, 1.95], "O56": [4.0, 3.8, 10.99], "O57": [3.32, 5.77, 3.69], "O58": [3.26, 3.56, 8.01], "O59": [9.45, 9.68, 0.51], "O60": [6.91, 4.52, 11.41], "O61": [11.02, 10.83, 2.35], "O62": [8.01, 4.22, 8.55], "O63": [0.96, 11.17, 5.2], "O64": [8.16, 10.04, 5.28], "O65": [7.0, 11.34, 10.95], "O66": [2.44, 0.51, 9.03], "O67": [9.53, 3.19, 10.31], "O68": [7.12, 7.39, 10.9], "O69": [3.52, 10.73, 4.56], "O70": [10.12, 7.74, 10.82], "O71": [5.87, 11.94, 6.24], "O72": [5.31, 8.88, 0.04], "O73": [7.66, 11.35, 8.43], "O74": [1.63, 0.33, 2.7], "O75": [1.45, 7.59, 9.46], "O76": [4.32, 2.97, 4.97], "O77": [2.56, 7.76, 11.76], "O78": [3.18, 10.48, 7.41], "O79": [0.26, 9.03, 6.87], "O80": [9.88, 0.77, 11.46], "O81": [1.09, 6.57, 6.18], "O82": [2.54, 9.91, 10.04], "O83": [10.27, 9.83, 8.85], "O84": [8.49, 11.58, 1.96], "O85": [7.05, 5.7, 2.22], "O86": [4.61, 7.21, 9.77], "O87": [10.37, 4.9, 1.03], "O88": [0.79, 2.45, 7.99], "O89": [9.53, 7.72, 5.08], "Si90": [0.27, 3.86, 0.87], "Si91": [10.62, 8.49, 0.39], "Si92": [7.01, 12.23, 9.6], "Si93": [9.93, 11.14, 1.26], "Si94": [1.67, 3.8, 7.73], "Si95": [8.14, 8.49, 4.73], "Si96": [11.13, 10.62, 7.77], "Si97": [1.75, 8.6, 10.66], "Si98": [2.35, 10.9, 8.71], "Si99": [4.25, 9.9, 3.3], "Si100": [8.48, 3.08, 3.99], "Si101": [5.8, 3.42, 5.39], "Si102": [5.27, 7.3, 8.23], "Si103": [6.13, 5.0, 1.11], "Si104": [5.52, 7.63, 11.11], "Si105": [1.83, 0.02, 4.26], "Si106": [8.7, 2.83, 8.96], "Si107": [11.91, 5.7, 5.68], "Si108": [1.73, 1.4, 1.53], "Si109": [4.41, 2.76, 0.8], "Ce110": [7.86, 1.91, 0.59]}}, "gap_in_hse06_ev": 5.71, "gap_in_r2scan_ev": 4.49, "levels": [{"charges": "+1/0", "above_valence_edge_in_hse06_ev": 1.86, "below_conduction_edge_in_hse06_ev": 3.85, "above_valence_edge_in_r2scan_ev": 1.52}, {"charges": "0/−1", "above_valence_edge_in_hse06_ev": 5.08, "below_conduction_edge_in_hse06_ev": 0.63, "above_valence_edge_in_r2scan_ev": 4.16, "notes_on_hse06": ["Here a carrier lies mainly on the film's atoms beyond the defect's first neighbours at charge −1, in a trap that the film has anyway or that the defect made."]}], "vertical_levels": [{"from_charge": "+1", "to_charge": "0", "above_valence_edge_in_hse06_ev": 3.3, "below_conduction_edge_in_hse06_ev": 2.41}, {"from_charge": "0", "to_charge": "+1", "above_valence_edge_in_hse06_ev": 0.45, "below_conduction_edge_in_hse06_ev": 5.27}], "states_in_hse06": [{"charge": "+1", "unpaired_electrons": 0, "lowest_of_the_charges_tried_at_fermi_levels": "below 1.86 eV", "formation_energy_in_r2scan_ev": -1.31, "correction_included_in_hse06_ev": 0.11, "bonds_of_the_added_Ce": "O at 2.06, O at 2.24, O at 2.29, O at 2.38, O at 2.44, O at 2.50, O at 2.57 Å", "unpaired_electrons_tried_in_either_method": [0], "starts": {"HSE06": 1, "r²SCAN": 6}, "largest_force_ev_per_angstrom": 0.039, "relaxed_positions_of_atoms_that_moved_over_0.15_angstrom": {"O31": [5.62, 1.67, 0.55], "O48": [8.49, 2.84, 2.4], "O53": [5.75, 9.68, 3.81], "O54": [9.77, 2.03, 8.19], "O60": [7.01, 4.5, 11.55], "O61": [10.88, 11.0, 2.46], "O67": [9.42, 3.27, 10.52], "O70": [9.99, 7.83, 10.94], "O80": [9.8, 0.93, 11.53], "O84": [8.38, 11.76, 1.87], "Si93": [9.86, 11.26, 1.31]}}, {"charge": "0", "unpaired_electrons": 1, "carriers": "on or beside the defect", "lowest_of_the_charges_tried_at_fermi_levels": "above 1.86 eV and below 5.08 eV", "formation_energy_in_r2scan_ev": 0.21, "bonds_of_the_added_Ce": "O at 2.19, O at 2.35, O at 2.51, O at 2.57, O at 2.60, O at 2.63, O at 2.66 Å", "atoms_with_most_spin": [{"atom": "Ce110", "spin": 1.0}], "unpaired_electrons_tried_in_either_method": [1], "starts": {"HSE06": 1, "r²SCAN": 9}, "largest_force_ev_per_angstrom": 0.035}, {"charge": "−1", "unpaired_electrons": 2, "carriers": "some trapped elsewhere in the film", "lowest_of_the_charges_tried_at_fermi_levels": "above 5.08 eV", "formation_energy_in_r2scan_ev": 4.37, "correction_included_in_hse06_ev": 0.12, "bonds_of_the_added_Ce": "O at 2.19, O at 2.35, O at 2.52, O at 2.54, O at 2.54, O at 2.64, O at 2.65 Å", "atoms_with_most_spin": [{"atom": "Ce110", "spin": 1.0}, {"atom": "La14", "spin": 0.27, "from_the_added_atom_angstrom": 7.4, "bonds": "O at 2.26, O at 2.43, O at 2.48, O at 2.52, O at 2.62, O at 2.75, O at 2.92, O at 3.03 Å"}, {"atom": "La2", "spin": 0.19, "from_the_added_atom_angstrom": 6.3, "bonds": "O at 2.29, O at 2.43, O at 2.50, O at 2.58, O at 2.65, O at 2.83, O at 3.01, O at 3.15 Å"}, {"atom": "La9", "spin": 0.19, "from_the_added_atom_angstrom": 9.1, "bonds": "O at 2.27, O at 2.29, O at 2.38, O at 2.40, O at 2.59, O at 2.95 Å"}], "unpaired_electrons_tried_in_either_method": [2], "starts": {"HSE06": 2, "r²SCAN": 10}, "largest_force_ev_per_angstrom": 0.04, "relaxed_positions_of_atoms_that_moved_over_0.15_angstrom": {"La9": [2.37, 8.3, 5.94], "La14": [5.54, 9.56, 6.29], "La17": [7.59, 0.49, 5.95], "O20": [11.76, 5.44, 4.08], "O22": [5.14, 6.27, 0.84], "O27": [6.05, 5.83, 8.19], "O29": [3.63, 8.47, 2.83], "O34": [9.32, 2.0, 4.93], "O38": [1.06, 8.45, 4.1], "O48": [8.6, 2.93, 2.5], "O51": [4.2, 7.54, 7.28], "O54": [9.81, 2.0, 8.2], "O63": [0.84, 11.26, 5.1], "O66": [2.54, 0.41, 8.94], "O67": [9.48, 3.29, 10.47], "O69": [3.39, 10.63, 4.44], "O71": [5.8, 11.81, 6.24], "O78": [3.13, 10.32, 7.37], "O86": [4.68, 7.14, 9.93], "Si102": [5.31, 7.24, 8.38]}}]}